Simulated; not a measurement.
{"formula": "BiScO3", "space_group": "C2/c", "property": "quasiparticle band gap", "method": {"name": "G₀W₀ from r²SCAN, without phonons or spin–orbit coupling, but for the values that name the coupling", "program": "dft", "known_error": "In our tests on nine simple compounds of Tl, Pb or Bi, G₀W₀ from r²SCAN was 0.3 eV too wide on average with spin–orbit coupling."}, "notes": ["For the gap with spin–orbit coupling, each band edge is moved as the coupling moves it in r²SCAN.", "Excitons absorb light below this gap: by some tens of meV in a covalent semiconductor, by up to several tenths of an eV in an oxide, and by 1 to 4 eV where molecular ions or separate groups, such as NO₂⁻ or VO₄³⁻, hold them.", "The DFT code gives the quasiparticle levels, and our own scripts extrapolate them in plane waves and k-points and interpolate them onto a denser mesh of k-points.", "Coordinates of k are in the reciprocal axes of the conventional cell."], "values": {"band_gap_eV": 4.24, "gap_type": "indirect", "valence_top_at": "zone-boundary point k = (0.5, 0.5, −0.5)", "conduction_bottom_at": "zone-boundary point k = (1, 0, 0)", "least_direct_gap_eV": 4.4, "least_direct_gap_at": "zone-boundary point k = (1, 0, 0)", "numerical_error_eV": 0.08, "quasiparticle_weight_at_valence_top": 0.77, "quasiparticle_weight_at_conduction_bottom": 0.82, "gap_between_the_same_states_in_r²SCAN_eV": 3.23, "gap_between_the_same_states_with_bare_exchange_eV": 10.5, "band_gap_with_spin_orbit_eV": 3.96, "least_direct_gap_with_spin_orbit_eV": 4.12}, "structure": {"cell": {"a": 9.889, "b": 5.834, "c": 10.063, "beta": 108.47}, "sites": [["Bi", "8f", 0.1354, 0.1826, 0.6337], ["Sc", "4c", 0.25, 0.25, 0], ["Sc", "4e", 0, 0.2479, 0.25], ["O", "8f", 0.0809, 0.182, 0.082], ["O", "8f", 0.1474, 0.0317, 0.8344], ["O", "8f", 0.1602, 0.4642, 0.3673]], "relaxed_in": "r²SCAN", "starting_structure": "a calculated one from the Materials Project"}, "ground_state": {"method": "r²SCAN", "program": "dft", "energy_above_hull_meV_per_atom": 25, "band_gap_eV": 3.23, "band_gap_with_spin_orbit_eV": 2.95, "magnetic_order": "none"}, "notes_on_the_results": {"notes": ["On 24 k-points, with the screening and the empty bands cut off at 100 eV, G₀W₀'s gap is an unconverged 3.84 eV. Extrapolating the mesh, from 9 and 24 points, changes that by −0.01 eV. Extrapolating the basis, by runs with harder PAW files and cutoffs of up to 260 eV on a coarser mesh, and by a remainder that is fitted to higher cutoffs in small cells, changes it by +0.41 eV. The numerical error is about ±0.08 eV, mostly from the basis.", "The remaining notes are on the crystal's structure and ground state.", "The crystal's relaxation began in space group Cc with 20 atoms in the primitive cell, and ended within 0.03 Å of the higher symmetry of space group C2/c."]}, "run_times": {"this_property": ["G₀W₀@r²SCAN quasiparticle energies with their ground state, 3 runs (20 atoms): from 20 s (4 k-points, 713 bands, 100 eV screening cutoff) to 2.0 min (9 k-points, 713 bands, 100 eV screening cutoff) on 4 vCPUs (AMD EPYC), summing to 2.9 min.", "G₀W₀@r²SCAN quasiparticle energies with their ground state, 2 runs (20 atoms): 26 s (4 k-points, 1,429 bands, 165 eV screening cutoff) and 78 s (24 k-points, 713 bands, 100 eV screening cutoff) on 16 vCPUs (AMD EPYC).", "G₀W₀@r²SCAN quasiparticle energies with their ground state (20 atoms, 4 k-points, 2,725 bands, 260 eV screening cutoff): 79 s on 60 vCPUs (Intel Xeon).", "r²SCAN single point with band energies (20 atoms, 32 k-points, bands at 8 k-points): 18 s on 4 vCPUs (AMD EPYC).", "r²SCAN+SOC single point with band energies (20 atoms, 32 k-points, with a search for the band edges over many further k-points): 41 s on 16 vCPUs (AMD EPYC).", "Together these used 2.2 vCPU-hours."]}}